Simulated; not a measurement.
{"series": "A molecule breaks one of a surface atom's bonds (the proton's relay: none; the surface: Si₀.₅Ge₀.₅(100)-(2×1), with one H on each dimer atom; the site: 6; the bond: to *GeH (a dimer bond); the atom's end groups: H; the atom's bonds to the solid: 3)", "what_changes": "the etchant", "about": "These values are gathered from the members' own records, and the series may have further members that aren't given here. A pair of members is compared in the methods that have both. The methods disagree on it if two put it in opposite orders, each by more than any stated margin, and it's otherwise too close to tell if one is within that margin. Signs are counted likewise. A percentage is null where the mean size is within the margin. Agreement between methods doesn't show that they're right.", "quantities": [{"quantity": "the barrier from the lowest earlier minimum on the surface to the saddle, in eV", "methods_and_checks": [{"for": ["Cl₂", "HF", "H₂O"], "about": "Plane-wave PAW DFT on slabs in VASP 6.6.1, with no zero-point terms. A learned potential proposed the structures, r²SCAN+rVV10 converged them, and any other method is a single point on those. Where 17 saddles from the same search were set against experiments, mostly for small molecules on silicon and metals, r²SCAN+rVV10's energy from the gas was off by 0.38 eV on average (70% of their mean size), and too low in 16. Against seven measured activation energies of eliminations from silanes, halodisilanes and germanes in the gas, r²SCAN+rVV10 with zero-point terms was off by 0.18 eV on average (8%), and missed our mark on the changes between like reactions (0.28 eV off, or about 100% of their mean size). On those molecules ωB97M-V (7%) and CCSD(T) (5%) met our marks. The highest step of one atom's removal didn't predict the measured activation energies of eight whole etches of Si and SiO₂, and missed our mark. Three of those, all by halogens or their atoms, had a stage for which no path to a stable product was found, and the other five were off by 0.8 eV on average (about 80%). These checks, and any counts of repeated searches, are from calculations in our DFT code, another code. The quickest 26 of 28 steps that were searched afresh in both codes had the same sort of outcome, though in one a search found only a part of the path. Their r²SCAN+rVV10 barriers and other energies differed by a mean 0.018 eV (under 2%), and by at most 0.05 eV but for two reaction energies (0.13 and 0.28 eV), whose searches probably found different products. The other 2 weren't compared. RPBE has no dispersion term, so can put a state that dispersion binds, as it does a large adsorbed molecule, far too high. The methods' agreement is therefore also counted without it. A value “on a cluster” is a hybrid's on the slab, corrected to the named method on a cluster that is cut from it, and so isn't independent of that hybrid's."}, {"for": ["F₂", "HCl", "H₂O₂"], "about": "Plane-wave PAW DFT on slabs in VASP 6.6.1, with no zero-point terms. A learned potential proposed the structures, r²SCAN+rVV10 converged them, and any other method is a single point on those. Where 17 saddles from the same search were set against experiments, mostly for small molecules on silicon and metals, r²SCAN+rVV10's energy from the gas was off by 0.38 eV on average (70% of their mean size), and too low in 16. Against seven measured activation energies of eliminations from silanes, halodisilanes and germanes in the gas, r²SCAN+rVV10 with zero-point terms was off by 0.18 eV on average (8%), and missed our mark on the changes between like reactions (0.28 eV off, or about 100% of their mean size). On those molecules ωB97M-V (7%) and CCSD(T) (5%) met our marks. The highest step of one atom's removal didn't predict the measured activation energies of eight whole etches of Si and SiO₂, and missed our mark. Three of those, all by halogens or their atoms, had a stage for which no path to a stable product was found, and the other five were off by 0.8 eV on average (about 80%). These checks, and any counts of repeated searches, are from calculations in our DFT code, another code. The quickest 26 of 28 steps that were searched afresh in both codes had the same sort of outcome, though in one a search found only a part of the path. Their r²SCAN+rVV10 barriers and other energies differed by a mean 0.018 eV (under 2%), and by at most 0.05 eV but for two reaction energies (0.13 and 0.28 eV), whose searches probably found different products. The other 2 weren't compared. RPBE has no dispersion term, so can put a state that dispersion binds, as it does a large adsorbed molecule, far too high. The methods' agreement is therefore also counted without it."}], "members": [{"member": "Cl₂", "note": "Its own record lists a doubt. A search for the etchant's first reaction there has a record of its own. Its path was found by leading the etchant in along one line, and a free one may react elsewhere first. Its molecule's second half binds only later, and may well land elsewhere.", "r²SCAN+rVV10": 0.38, "HSE06-D3(BJ)": 0.58, "rev-vdW-DF2": 0.29, "RPBE": 0.41}, {"member": "F₂", "note": "No path was found. A search for the etchant's first reaction there has a record of its own."}, {"member": "HCl", "note": "No path was found."}, {"member": "HF", "note": "Its own record lists a doubt.", "r²SCAN+rVV10": 1.45, "HSE06-D3(BJ)": 1.53, "rev-vdW-DF2": 1.32, "RPBE": 1.4, "ωB97M-V on a cluster": 1.57}, {"member": "H₂O", "note": "Its own record lists a doubt.", "r²SCAN+rVV10": 1.19, "HSE06-D3(BJ)": 1.23, "rev-vdW-DF2": 1.09, "RPBE": 1.19}, {"member": "H₂O₂", "note": "No path was found. A search for the etchant's first reaction there has a record of its own."}], "agreement": {"margin": 0.03, "all methods but RPBE and ωB97M-V on a cluster": {"on_each_member's_sign": {"agree": 3, "disagree": 0}, "on_each_pair's_order": {"agree": 3, "disagree": 0}}, "all methods": {"on_each_member's_sign": {"agree": 3, "disagree": 0}, "on_each_pair's_order": {"agree": 3, "disagree": 0}}, "HSE06-D3(BJ) against r²SCAN+rVV10": {"on_each_member's_sign": {"agree": 3, "disagree": 0}, "on_each_pair's_order": {"agree": 3, "disagree": 0}, "mean_difference": 0.107, "mean_absolute_difference_as_percent_of_the_mean_size": 10.6, "mean_absolute_difference_in_changes_between_members_as_percent_of_their_mean_size": 15.0}, "rev-vdW-DF2 against r²SCAN+rVV10": {"on_each_member's_sign": {"agree": 3, "disagree": 0}, "on_each_pair's_order": {"agree": 3, "disagree": 0}, "mean_difference": -0.107, "mean_absolute_difference_as_percent_of_the_mean_size": 10.6, "mean_absolute_difference_in_changes_between_members_as_percent_of_their_mean_size": 3.7}, "RPBE against r²SCAN+rVV10": {"on_each_member's_sign": {"agree": 3, "disagree": 0}, "on_each_pair's_order": {"agree": 3, "disagree": 0}, "mean_difference": -0.00667, "mean_absolute_difference_as_percent_of_the_mean_size": 2.6, "mean_absolute_difference_in_changes_between_members_as_percent_of_their_mean_size": 7.5}}}, {"quantity": "the largest rise on the whole way from the reactants to the products, any desorption included, in eV", "methods_and_checks": [{"for": ["Cl₂", "HF", "H₂O"], "about": "Plane-wave PAW DFT on slabs in VASP 6.6.1, with no zero-point terms. A learned potential proposed the structures, r²SCAN+rVV10 converged them, and any other method is a single point on those. Where 17 saddles from the same search were set against experiments, mostly for small molecules on silicon and metals, r²SCAN+rVV10's energy from the gas was off by 0.38 eV on average (70% of their mean size), and too low in 16. Against seven measured activation energies of eliminations from silanes, halodisilanes and germanes in the gas, r²SCAN+rVV10 with zero-point terms was off by 0.18 eV on average (8%), and missed our mark on the changes between like reactions (0.28 eV off, or about 100% of their mean size). On those molecules ωB97M-V (7%) and CCSD(T) (5%) met our marks. The highest step of one atom's removal didn't predict the measured activation energies of eight whole etches of Si and SiO₂, and missed our mark. Three of those, all by halogens or their atoms, had a stage for which no path to a stable product was found, and the other five were off by 0.8 eV on average (about 80%). These checks, and any counts of repeated searches, are from calculations in our DFT code, another code. The quickest 26 of 28 steps that were searched afresh in both codes had the same sort of outcome, though in one a search found only a part of the path. Their r²SCAN+rVV10 barriers and other energies differed by a mean 0.018 eV (under 2%), and by at most 0.05 eV but for two reaction energies (0.13 and 0.28 eV), whose searches probably found different products. The other 2 weren't compared. RPBE has no dispersion term, so can put a state that dispersion binds, as it does a large adsorbed molecule, far too high. The methods' agreement is therefore also counted without it. A value “on a cluster” is a hybrid's on the slab, corrected to the named method on a cluster that is cut from it, and so isn't independent of that hybrid's."}, {"for": ["F₂", "HCl", "H₂O₂"], "about": "Plane-wave PAW DFT on slabs in VASP 6.6.1, with no zero-point terms. A learned potential proposed the structures, r²SCAN+rVV10 converged them, and any other method is a single point on those. Where 17 saddles from the same search were set against experiments, mostly for small molecules on silicon and metals, r²SCAN+rVV10's energy from the gas was off by 0.38 eV on average (70% of their mean size), and too low in 16. Against seven measured activation energies of eliminations from silanes, halodisilanes and germanes in the gas, r²SCAN+rVV10 with zero-point terms was off by 0.18 eV on average (8%), and missed our mark on the changes between like reactions (0.28 eV off, or about 100% of their mean size). On those molecules ωB97M-V (7%) and CCSD(T) (5%) met our marks. The highest step of one atom's removal didn't predict the measured activation energies of eight whole etches of Si and SiO₂, and missed our mark. Three of those, all by halogens or their atoms, had a stage for which no path to a stable product was found, and the other five were off by 0.8 eV on average (about 80%). These checks, and any counts of repeated searches, are from calculations in our DFT code, another code. The quickest 26 of 28 steps that were searched afresh in both codes had the same sort of outcome, though in one a search found only a part of the path. Their r²SCAN+rVV10 barriers and other energies differed by a mean 0.018 eV (under 2%), and by at most 0.05 eV but for two reaction energies (0.13 and 0.28 eV), whose searches probably found different products. The other 2 weren't compared. RPBE has no dispersion term, so can put a state that dispersion binds, as it does a large adsorbed molecule, far too high. The methods' agreement is therefore also counted without it."}], "members": [{"member": "Cl₂", "note": "Its own record lists a doubt. A search for the etchant's first reaction there has a record of its own. Its path was found by leading the etchant in along one line, and a free one may react elsewhere first. Its molecule's second half binds only later, and may well land elsewhere.", "r²SCAN+rVV10": 0.38, "HSE06-D3(BJ)": 0.58, "rev-vdW-DF2": 0.29, "RPBE": 0.48}, {"member": "F₂", "note": "No path was found. A search for the etchant's first reaction there has a record of its own."}, {"member": "HCl", "note": "No path was found."}, {"member": "HF", "note": "Its own record lists a doubt.", "r²SCAN+rVV10": 1.45, "HSE06-D3(BJ)": 1.53, "rev-vdW-DF2": 1.32, "RPBE": 1.4, "ωB97M-V on a cluster": 1.57}, {"member": "H₂O", "note": "Its own record lists a doubt.", "r²SCAN+rVV10": 1.19, "HSE06-D3(BJ)": 1.23, "rev-vdW-DF2": 1.09, "RPBE": 1.28}, {"member": "H₂O₂", "note": "No path was found. A search for the etchant's first reaction there has a record of its own."}], "agreement": {"margin": 0.03, "all methods but RPBE and ωB97M-V on a cluster": {"on_each_member's_sign": {"agree": 3, "disagree": 0}, "on_each_pair's_order": {"agree": 3, "disagree": 0}}, "all methods": {"on_each_member's_sign": {"agree": 3, "disagree": 0}, "on_each_pair's_order": {"agree": 3, "disagree": 0}}, "HSE06-D3(BJ) against r²SCAN+rVV10": {"on_each_member's_sign": {"agree": 3, "disagree": 0}, "on_each_pair's_order": {"agree": 3, "disagree": 0}, "mean_difference": 0.107, "mean_absolute_difference_as_percent_of_the_mean_size": 10.6, "mean_absolute_difference_in_changes_between_members_as_percent_of_their_mean_size": 15.0}, "rev-vdW-DF2 against r²SCAN+rVV10": {"on_each_member's_sign": {"agree": 3, "disagree": 0}, "on_each_pair's_order": {"agree": 3, "disagree": 0}, "mean_difference": -0.107, "mean_absolute_difference_as_percent_of_the_mean_size": 10.6, "mean_absolute_difference_in_changes_between_members_as_percent_of_their_mean_size": 3.7}, "RPBE against r²SCAN+rVV10": {"on_each_member's_sign": {"agree": 3, "disagree": 0}, "on_each_pair's_order": {"agree": 3, "disagree": 0}, "mean_difference": 0.0467, "mean_absolute_difference_as_percent_of_the_mean_size": 7.9, "mean_absolute_difference_in_changes_between_members_as_percent_of_their_mean_size": 14.0}}}, {"quantity": "the saddle's energy from the gas, in eV", "methods_and_checks": [{"for": ["Cl₂", "HF", "H₂O"], "about": "Plane-wave PAW DFT on slabs in VASP 6.6.1, with no zero-point terms. A learned potential proposed the structures, r²SCAN+rVV10 converged them, and any other method is a single point on those. Where 17 saddles from the same search were set against experiments, mostly for small molecules on silicon and metals, r²SCAN+rVV10's energy from the gas was off by 0.38 eV on average (70% of their mean size), and too low in 16. Against seven measured activation energies of eliminations from silanes, halodisilanes and germanes in the gas, r²SCAN+rVV10 with zero-point terms was off by 0.18 eV on average (8%), and missed our mark on the changes between like reactions (0.28 eV off, or about 100% of their mean size). On those molecules ωB97M-V (7%) and CCSD(T) (5%) met our marks. The highest step of one atom's removal didn't predict the measured activation energies of eight whole etches of Si and SiO₂, and missed our mark. Three of those, all by halogens or their atoms, had a stage for which no path to a stable product was found, and the other five were off by 0.8 eV on average (about 80%). These checks, and any counts of repeated searches, are from calculations in our DFT code, another code. The quickest 26 of 28 steps that were searched afresh in both codes had the same sort of outcome, though in one a search found only a part of the path. Their r²SCAN+rVV10 barriers and other energies differed by a mean 0.018 eV (under 2%), and by at most 0.05 eV but for two reaction energies (0.13 and 0.28 eV), whose searches probably found different products. The other 2 weren't compared. RPBE has no dispersion term, so can put a state that dispersion binds, as it does a large adsorbed molecule, far too high. The methods' agreement is therefore also counted without it. A value “on a cluster” is a hybrid's on the slab, corrected to the named method on a cluster that is cut from it, and so isn't independent of that hybrid's."}, {"for": ["F₂", "HCl", "H₂O₂"], "about": "Plane-wave PAW DFT on slabs in VASP 6.6.1, with no zero-point terms. A learned potential proposed the structures, r²SCAN+rVV10 converged them, and any other method is a single point on those. Where 17 saddles from the same search were set against experiments, mostly for small molecules on silicon and metals, r²SCAN+rVV10's energy from the gas was off by 0.38 eV on average (70% of their mean size), and too low in 16. Against seven measured activation energies of eliminations from silanes, halodisilanes and germanes in the gas, r²SCAN+rVV10 with zero-point terms was off by 0.18 eV on average (8%), and missed our mark on the changes between like reactions (0.28 eV off, or about 100% of their mean size). On those molecules ωB97M-V (7%) and CCSD(T) (5%) met our marks. The highest step of one atom's removal didn't predict the measured activation energies of eight whole etches of Si and SiO₂, and missed our mark. Three of those, all by halogens or their atoms, had a stage for which no path to a stable product was found, and the other five were off by 0.8 eV on average (about 80%). These checks, and any counts of repeated searches, are from calculations in our DFT code, another code. The quickest 26 of 28 steps that were searched afresh in both codes had the same sort of outcome, though in one a search found only a part of the path. Their r²SCAN+rVV10 barriers and other energies differed by a mean 0.018 eV (under 2%), and by at most 0.05 eV but for two reaction energies (0.13 and 0.28 eV), whose searches probably found different products. The other 2 weren't compared. RPBE has no dispersion term, so can put a state that dispersion binds, as it does a large adsorbed molecule, far too high. The methods' agreement is therefore also counted without it."}], "members": [{"member": "Cl₂", "note": "Its own record lists a doubt. A search for the etchant's first reaction there has a record of its own. Its path was found by leading the etchant in along one line, and a free one may react elsewhere first. Its molecule's second half binds only later, and may well land elsewhere.", "r²SCAN+rVV10": 0.07, "HSE06-D3(BJ)": 0.28, "rev-vdW-DF2": -0.07, "RPBE": 0.48, "ωB97M-V on a cluster": 0.69}, {"member": "F₂", "note": "No path was found. A search for the etchant's first reaction there has a record of its own."}, {"member": "HCl", "note": "No path was found."}, {"member": "HF", "note": "Its own record lists a doubt.", "r²SCAN+rVV10": 1.21, "HSE06-D3(BJ)": 1.34, "rev-vdW-DF2": 1.11, "RPBE": 1.42, "ωB97M-V on a cluster": 1.37}, {"member": "H₂O", "note": "Its own record lists a doubt.", "r²SCAN+rVV10": 0.93, "HSE06-D3(BJ)": 0.99, "rev-vdW-DF2": 0.85, "RPBE": 1.28, "ωB97M-V on a cluster": 1.03}, {"member": "H₂O₂", "note": "No path was found. A search for the etchant's first reaction there has a record of its own."}], "agreement": {"margin": 0.03, "all methods but RPBE and ωB97M-V on a cluster": {"on_each_member's_sign": {"agree": 2, "disagree": 1}, "on_each_pair's_order": {"agree": 3, "disagree": 0}}, "all methods": {"on_each_member's_sign": {"agree": 2, "disagree": 1}, "on_each_pair's_order": {"agree": 3, "disagree": 0}}, "HSE06-D3(BJ) against r²SCAN+rVV10": {"on_each_member's_sign": {"agree": 3, "disagree": 0}, "on_each_pair's_order": {"agree": 3, "disagree": 0}, "mean_difference": 0.133, "mean_absolute_difference_as_percent_of_the_mean_size": 18.1, "mean_absolute_difference_in_changes_between_members_as_percent_of_their_mean_size": 13.2}, "rev-vdW-DF2 against r²SCAN+rVV10": {"on_each_member's_sign": {"agree": 2, "disagree": 1}, "on_each_pair's_order": {"agree": 3, "disagree": 0}, "mean_difference": -0.107, "mean_absolute_difference_as_percent_of_the_mean_size": 14.5, "mean_absolute_difference_in_changes_between_members_as_percent_of_their_mean_size": 5.3}, "RPBE against r²SCAN+rVV10": {"on_each_member's_sign": {"agree": 3, "disagree": 0}, "on_each_pair's_order": {"agree": 3, "disagree": 0}, "mean_difference": 0.323, "mean_absolute_difference_as_percent_of_the_mean_size": 43.9, "mean_absolute_difference_in_changes_between_members_as_percent_of_their_mean_size": 17.5}, "ωB97M-V on a cluster against r²SCAN+rVV10": {"on_each_member's_sign": {"agree": 3, "disagree": 0}, "on_each_pair's_order": {"agree": 3, "disagree": 0}, "mean_difference": 0.293, "mean_absolute_difference_as_percent_of_the_mean_size": 39.8, "mean_absolute_difference_in_changes_between_members_as_percent_of_their_mean_size": 45.6}}}, {"quantity": "the adsorption energy, in eV", "methods_and_checks": [{"for": ["Cl₂", "HF", "H₂O"], "about": "Plane-wave PAW DFT on slabs in VASP 6.6.1, with no zero-point terms. A learned potential proposed the structures, r²SCAN+rVV10 converged them, and any other method is a single point on those. Where 17 saddles from the same search were set against experiments, mostly for small molecules on silicon and metals, r²SCAN+rVV10's energy from the gas was off by 0.38 eV on average (70% of their mean size), and too low in 16. Against seven measured activation energies of eliminations from silanes, halodisilanes and germanes in the gas, r²SCAN+rVV10 with zero-point terms was off by 0.18 eV on average (8%), and missed our mark on the changes between like reactions (0.28 eV off, or about 100% of their mean size). On those molecules ωB97M-V (7%) and CCSD(T) (5%) met our marks. The highest step of one atom's removal didn't predict the measured activation energies of eight whole etches of Si and SiO₂, and missed our mark. Three of those, all by halogens or their atoms, had a stage for which no path to a stable product was found, and the other five were off by 0.8 eV on average (about 80%). These checks, and any counts of repeated searches, are from calculations in our DFT code, another code. The quickest 26 of 28 steps that were searched afresh in both codes had the same sort of outcome, though in one a search found only a part of the path. Their r²SCAN+rVV10 barriers and other energies differed by a mean 0.018 eV (under 2%), and by at most 0.05 eV but for two reaction energies (0.13 and 0.28 eV), whose searches probably found different products. The other 2 weren't compared. RPBE has no dispersion term, so can put a state that dispersion binds, as it does a large adsorbed molecule, far too high. The methods' agreement is therefore also counted without it. A value “on a cluster” is a hybrid's on the slab, corrected to the named method on a cluster that is cut from it, and so isn't independent of that hybrid's."}, {"for": ["HCl", "H₂O₂"], "about": "Plane-wave PAW DFT on slabs in VASP 6.6.1, with no zero-point terms. A learned potential proposed the structures, r²SCAN+rVV10 converged them, and any other method is a single point on those. Where 17 saddles from the same search were set against experiments, mostly for small molecules on silicon and metals, r²SCAN+rVV10's energy from the gas was off by 0.38 eV on average (70% of their mean size), and too low in 16. Against seven measured activation energies of eliminations from silanes, halodisilanes and germanes in the gas, r²SCAN+rVV10 with zero-point terms was off by 0.18 eV on average (8%), and missed our mark on the changes between like reactions (0.28 eV off, or about 100% of their mean size). On those molecules ωB97M-V (7%) and CCSD(T) (5%) met our marks. The highest step of one atom's removal didn't predict the measured activation energies of eight whole etches of Si and SiO₂, and missed our mark. Three of those, all by halogens or their atoms, had a stage for which no path to a stable product was found, and the other five were off by 0.8 eV on average (about 80%). These checks, and any counts of repeated searches, are from calculations in our DFT code, another code. The quickest 26 of 28 steps that were searched afresh in both codes had the same sort of outcome, though in one a search found only a part of the path. Their r²SCAN+rVV10 barriers and other energies differed by a mean 0.018 eV (under 2%), and by at most 0.05 eV but for two reaction energies (0.13 and 0.28 eV), whose searches probably found different products. The other 2 weren't compared. RPBE has no dispersion term, so can put a state that dispersion binds, as it does a large adsorbed molecule, far too high. The methods' agreement is therefore also counted without it."}], "members": [{"member": "Cl₂", "note": "Its own record lists a doubt. A search for the etchant's first reaction there has a record of its own.", "r²SCAN+rVV10": -0.3, "HSE06-D3(BJ)": -0.3, "rev-vdW-DF2": -0.36, "RPBE": 0.07}, {"member": "HCl", "note": "Its own record lists a doubt.", "r²SCAN+rVV10": -0.2, "HSE06-D3(BJ)": -0.25, "rev-vdW-DF2": -0.21, "RPBE": 0.13}, {"member": "HF", "note": "Its own record lists a doubt.", "r²SCAN+rVV10": -0.24, "HSE06-D3(BJ)": -0.2, "rev-vdW-DF2": -0.21, "RPBE": 0.02, "ωB97M-V on a cluster": -0.2}, {"member": "H₂O", "note": "Its own record lists a doubt.", "r²SCAN+rVV10": -0.26, "HSE06-D3(BJ)": -0.24, "rev-vdW-DF2": -0.24, "RPBE": 0.09}, {"member": "H₂O₂", "note": "Its own record lists a doubt. A search for the etchant's first reaction there has a record of its own.", "r²SCAN+rVV10": -0.33, "HSE06-D3(BJ)": -0.28, "rev-vdW-DF2": -0.3, "RPBE": 0.11}], "agreement": {"margin": 0.03, "all methods but RPBE and ωB97M-V on a cluster": {"on_each_member's_sign": {"agree": 5, "disagree": 0}, "on_each_pair's_order": {"agree": 5, "disagree": 1, "too_close_to_tell": 4}}, "all methods": {"on_each_member's_sign": {"agree": 0, "disagree": 4, "too_close_to_tell": 1}, "on_each_pair's_order": {"agree": 1, "disagree": 4, "too_close_to_tell": 5}}, "HSE06-D3(BJ) against r²SCAN+rVV10": {"on_each_member's_sign": {"agree": 5, "disagree": 0}, "on_each_pair's_order": {"agree": 5, "disagree": 1, "too_close_to_tell": 4}, "mean_difference": 0.012, "mean_absolute_difference_as_percent_of_the_mean_size": 12.0, "mean_absolute_difference_in_changes_between_members_as_percent_of_their_mean_size": 75.0}, "rev-vdW-DF2 against r²SCAN+rVV10": {"on_each_member's_sign": {"agree": 5, "disagree": 0}, "on_each_pair's_order": {"agree": 6, "disagree": 0, "too_close_to_tell": 4}, "mean_difference": 0.002, "mean_absolute_difference_as_percent_of_the_mean_size": 11.3, "mean_absolute_difference_in_changes_between_members_as_percent_of_their_mean_size": 68.8}, "RPBE against r²SCAN+rVV10": {"on_each_member's_sign": {"agree": 0, "disagree": 4, "too_close_to_tell": 1}, "on_each_pair's_order": {"agree": 3, "disagree": 2, "too_close_to_tell": 5}, "mean_difference": 0.35, "mean_absolute_difference_as_percent_of_the_mean_size": 131.6, "mean_absolute_difference_in_changes_between_members_as_percent_of_their_mean_size": 125.0}}}, {"quantity": "the reaction energy, in eV", "methods_and_checks": [{"for": ["Cl₂", "HF", "H₂O"], "about": "Plane-wave PAW DFT on slabs in VASP 6.6.1, with no zero-point terms. A learned potential proposed the structures, r²SCAN+rVV10 converged them, and any other method is a single point on those. Where 17 saddles from the same search were set against experiments, mostly for small molecules on silicon and metals, r²SCAN+rVV10's energy from the gas was off by 0.38 eV on average (70% of their mean size), and too low in 16. Against seven measured activation energies of eliminations from silanes, halodisilanes and germanes in the gas, r²SCAN+rVV10 with zero-point terms was off by 0.18 eV on average (8%), and missed our mark on the changes between like reactions (0.28 eV off, or about 100% of their mean size). On those molecules ωB97M-V (7%) and CCSD(T) (5%) met our marks. The highest step of one atom's removal didn't predict the measured activation energies of eight whole etches of Si and SiO₂, and missed our mark. Three of those, all by halogens or their atoms, had a stage for which no path to a stable product was found, and the other five were off by 0.8 eV on average (about 80%). These checks, and any counts of repeated searches, are from calculations in our DFT code, another code. The quickest 26 of 28 steps that were searched afresh in both codes had the same sort of outcome, though in one a search found only a part of the path. Their r²SCAN+rVV10 barriers and other energies differed by a mean 0.018 eV (under 2%), and by at most 0.05 eV but for two reaction energies (0.13 and 0.28 eV), whose searches probably found different products. The other 2 weren't compared. RPBE has no dispersion term, so can put a state that dispersion binds, as it does a large adsorbed molecule, far too high. The methods' agreement is therefore also counted without it. A value “on a cluster” is a hybrid's on the slab, corrected to the named method on a cluster that is cut from it, and so isn't independent of that hybrid's."}, {"for": ["F₂", "HCl", "H₂O₂"], "about": "Plane-wave PAW DFT on slabs in VASP 6.6.1, with no zero-point terms. A learned potential proposed the structures, r²SCAN+rVV10 converged them, and any other method is a single point on those. Where 17 saddles from the same search were set against experiments, mostly for small molecules on silicon and metals, r²SCAN+rVV10's energy from the gas was off by 0.38 eV on average (70% of their mean size), and too low in 16. Against seven measured activation energies of eliminations from silanes, halodisilanes and germanes in the gas, r²SCAN+rVV10 with zero-point terms was off by 0.18 eV on average (8%), and missed our mark on the changes between like reactions (0.28 eV off, or about 100% of their mean size). On those molecules ωB97M-V (7%) and CCSD(T) (5%) met our marks. The highest step of one atom's removal didn't predict the measured activation energies of eight whole etches of Si and SiO₂, and missed our mark. Three of those, all by halogens or their atoms, had a stage for which no path to a stable product was found, and the other five were off by 0.8 eV on average (about 80%). These checks, and any counts of repeated searches, are from calculations in our DFT code, another code. The quickest 26 of 28 steps that were searched afresh in both codes had the same sort of outcome, though in one a search found only a part of the path. Their r²SCAN+rVV10 barriers and other energies differed by a mean 0.018 eV (under 2%), and by at most 0.05 eV but for two reaction energies (0.13 and 0.28 eV), whose searches probably found different products. The other 2 weren't compared. RPBE has no dispersion term, so can put a state that dispersion binds, as it does a large adsorbed molecule, far too high. The methods' agreement is therefore also counted without it."}], "members": [{"member": "Cl₂", "note": "Its own record lists a doubt. A search for the etchant's first reaction there has a record of its own. It's to the lowest product found. The path's own is -3.25 eV in r²SCAN+rVV10.", "r²SCAN+rVV10": -3.44, "HSE06-D3(BJ)": -3.43, "rev-vdW-DF2": -3.2, "RPBE": -2.57}, {"member": "F₂", "note": "Its own record lists a doubt. A search for the etchant's first reaction there has a record of its own.", "r²SCAN+rVV10": -7.09, "HSE06-D3(BJ)": -6.91, "rev-vdW-DF2": -6.76, "RPBE": -6.22}, {"member": "HCl", "note": "Its own record lists a doubt.", "r²SCAN+rVV10": -0.88, "HSE06-D3(BJ)": -0.88, "rev-vdW-DF2": -0.84, "RPBE": -0.37}, {"member": "HF", "note": "Its own record lists a doubt.", "r²SCAN+rVV10": -1.17, "HSE06-D3(BJ)": -1.02, "rev-vdW-DF2": -1.07, "RPBE": -0.72, "ωB97M-V on a cluster": -1.2}, {"member": "H₂O", "note": "Its own record lists a doubt.", "r²SCAN+rVV10": -0.73, "HSE06-D3(BJ)": -0.62, "rev-vdW-DF2": -0.65, "RPBE": -0.21, "ωB97M-V on a cluster": -0.77}, {"member": "H₂O₂", "note": "Its own record lists a doubt. A search for the etchant's first reaction there has a record of its own.", "r²SCAN+rVV10": -4.68, "HSE06-D3(BJ)": -4.55, "rev-vdW-DF2": -4.41, "RPBE": -3.83}], "agreement": {"margin": 0.03, "all methods but RPBE and ωB97M-V on a cluster": {"on_each_member's_sign": {"agree": 6, "disagree": 0}, "on_each_pair's_order": {"agree": 15, "disagree": 0}}, "all methods": {"on_each_member's_sign": {"agree": 6, "disagree": 0}, "on_each_pair's_order": {"agree": 15, "disagree": 0}}, "HSE06-D3(BJ) against r²SCAN+rVV10": {"on_each_member's_sign": {"agree": 6, "disagree": 0}, "on_each_pair's_order": {"agree": 15, "disagree": 0}, "mean_difference": 0.0967, "mean_absolute_difference_as_percent_of_the_mean_size": 3.2, "mean_absolute_difference_in_changes_between_members_as_percent_of_their_mean_size": 2.9}, "rev-vdW-DF2 against r²SCAN+rVV10": {"on_each_member's_sign": {"agree": 6, "disagree": 0}, "on_each_pair's_order": {"agree": 15, "disagree": 0}, "mean_difference": 0.177, "mean_absolute_difference_as_percent_of_the_mean_size": 5.9, "mean_absolute_difference_in_changes_between_members_as_percent_of_their_mean_size": 4.8}, "RPBE against r²SCAN+rVV10": {"on_each_member's_sign": {"agree": 6, "disagree": 0}, "on_each_pair's_order": {"agree": 15, "disagree": 0}, "mean_difference": 0.678, "mean_absolute_difference_as_percent_of_the_mean_size": 22.6, "mean_absolute_difference_in_changes_between_members_as_percent_of_their_mean_size": 7.7}, "ωB97M-V on a cluster against r²SCAN+rVV10": {"on_each_member's_sign": {"agree": 2, "disagree": 0}, "on_each_pair's_order": {"agree": 1, "disagree": 0}, "mean_difference": -0.035, "mean_absolute_difference_as_percent_of_the_mean_size": 3.7, "mean_absolute_difference_in_changes_between_members_as_percent_of_their_mean_size": 2.3}}}]}